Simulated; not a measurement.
{"formula": "SrYRh2In4", "space_group": "Amm2", "property": "optical response and colour of a metal", "method": {"name": "r²SCAN", "program": "dft", "known_error": "In our tests on 21 metals, its reflectance near 633 nm missed the measured one by 4 percentage points in the median, but by 19 to 28 in copper, TiN and AuAl₂, and in an earlier test by 38 in VN."}, "notes": ["The spectrum is that of independent particles, without local fields or spin–orbit coupling. The free electrons' damping isn't calculated, but taken as 0.1 eV. The transitions between bands are smeared by 0.1 eV, and their lifetimes, which would smooth peaks and dips, are left out.", "A reflectance is a flat surface's at normal incidence, and the colour is that of its mirror reflection in daylight. They and ε are means over polarisations. The film is free-standing and has that mean ε, and the sunlight is AM1.5G. The sphere is far smaller than the wavelength, and a value for a range is a mean over photon energy. The dip is the lowest clear local minimum from 390 to 750 nm, and its place is only rough.", "The lowest plasmon is taken as the first energy at which ε₁ rises through zero with an ε₂ under 2, or under 5 if that zero is sharp. The strongest peak of energy loss can lie far higher. Over 8 eV ε₁ often grazes zero, so the plasmon can be many eV wide, and another zero could have counted. Its energy hasn't been tested against measurement."], "structure": {"cell": {"a": 7.888, "b": 4.423, "c": 10.37}, "sites": [["Sr", "2a", 0, 0, 0], ["Y", "2b", 0.5, 0, 0.129], ["Rh", "2a", 0, 0, 0.2789], ["Rh", "2b", 0.5, 0, 0.8506], ["In", "4c", 0.2014, 0, 0.7133], ["In", "4c", 0.3057, 0, 0.4153]], "relaxed_in": "r²SCAN", "starting_structure": "a calculated one from the Open Quantum Materials Database"}, "values": {"unscreened_plasma_energy_of_free_electrons_eV": 4.14, "least_unscreened_plasma_energy_over_polarisations_eV": 3.79, "polarisation_of_plasmon_and_onset": "along b", "lowest_plasmon_eV": 12.08, "interband_onset_eV": null, "reflectance_percent": {"450 nm": 50, "550 nm": 46, "633 nm": 52, "650 nm": 52}, "permittivity_at_633_nm": {"ε1": -0.86, "ε2": 15}, "dip_in_reflectance": {"wavelength_nm": 540, "reflectance_percent": 46}, "interband_ε2": {"0.5 eV": 48, "0.75 eV": 36, "1 eV": 28, "1.25 eV": 25, "1.5 eV": 17, "2 eV": 14, "3 eV": 13, "5 eV": 6.5}, "plasmonic_quality_−ε1/ε2_at_633_nm": 0.06, "colour_CIELAB": {"L*": 75, "a*": 5, "b*": -1, "C*": 5}, "sunlight_absorbed_by_an_opaque_piece_percent": 42, "daylight_through_a_10_nm_film_percent": 31, "width_of_hyperbolic_range_eV": 0.0, "absorption_of_a_small_sphere_in_water_um2_per_um3": {"400 to 700 nm": 18, "700 to 1350 nm": 6.7}, "mean_interband_ε2_from_800_to_2500_nm": 30}, "ground_state": {"method": "r²SCAN", "program": "dft", "energy_above_hull_meV_per_atom": 42, "magnetic_order": "none"}, "notes_on_the_results": {"notes": ["The free electrons' plasma energy is 4.14 eV (4.2 along a, 4.4 along b and 3.8 along c). The plasmon is given for light polarised along b, where the crystal conducts best. That polarisation's ε₁ first rises through zero at 3.85 eV, but with an ε₂ of 6.5 that is too damped to count as a plasmon. The lowest zero that is sharp, or has little loss, is the plasmon at 12.08 eV.", "For light polarised along b, the ε₂ of the transitions between bands is already over 1 at 0.3 eV, the lowest energy that is looked at, so no onset is given. A clear window, in which it stays under 1 just above the plasmon, is looked for only where the plasmon lies under 5 eV.", "At 633 nm, by axis, ε is −1.4 + 11i along a, −6.5 + 13i along b and 5.3 + 20i along c. Depending on the polarisation, it reflects 47% along a, 59% along b and 50% along c, a contrast of 12 points.", "The absorption of a small sphere of it in water has no strong, clear peak between 0.5 and 5 eV, but rises to 75 μm² per μm³ by 5 eV. The sphere's plasmon needs ε₁ near −3.5 and a small ε₂.", "From 1.29 eV to 3.17 eV, ε₁ is negative for one polarisation and positive for another, and that is the widest of several such stretches. But to count as hyperbolic it has to be larger in size than ε₂ in both, and no such range is 0.05 eV wide. Within that stretch it comes nearest at 1.84 eV, where ε is −1.6 + 11i along a, −7.8 + 15i along b and 5.8 + 19i along c."]}, "run_times": {"this_property": ["r²SCAN single point with independent-particle optics (8 atoms, 400 k-points, 200-point k-mesh for the optics, 127 bands, k·p interpolation between the k-points): 2.3 min on 4 vCPUs (AMD EPYC)."]}}